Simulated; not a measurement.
{"formula": "Bi6AsO12", "space_group": "R-3", "property": "plasma frequency and Fermi velocity", "method": {"name": "r²SCAN", "program": "The DFT code and BoltzTraP2 26.3.1", "known_error": "In our tests on 28 metals, its plasma frequencies missed the measured ones by 13% in the median and were mostly too high, most of all in the magnets Fe and FeSn, at 1.7 and 2.6 times the measured."}, "notes": ["BoltzTraP2 interpolated the bands from 156 irreducible k-points. The sums over the Fermi surface are at 300 K, without spin–orbit coupling. The plasma frequency is Drude's, unscreened. All electrons are taken to have one mean free path λ, which isn't calculated. Correlations that make electrons heavier are left out."], "values": {"plasma_frequency_eV": 1.5, "rms_fermi_velocity_1e5_m_per_s": 1.59, "resistivity_times_mean_free_path_1e-16_ohm_m2": 37.2, "lowest_plasma_frequency_eV": 1.48, "highest_plasma_frequency_eV": 1.55, "resistivity_times_mean_free_path_along_best_axis_1e-16_ohm_m2": 31.1, "resistivity_times_mean_free_path_along_worst_axis_1e-16_ohm_m2": 41.2}, "structure": {"cell": {"a": 10.221, "c": 9.262}, "sites": [["Bi", "18f", 0.0488, 0.244, 0.6619], ["As", "3a", 0, 0, 0], ["O", "18f", 0.0404, 0.2073, 0.3914], ["O", "18f", 0.0426, 0.1693, 0.889]], "relaxed_in": "r²SCAN", "starting_structure": "a calculated one from the Alexandria database"}, "ground_state": {"method": "r²SCAN", "program": "dft", "energy_above_hull_meV_per_atom": 111, "magnetic_order": "none"}, "notes_on_the_results": {"notes": ["The plasma frequency is 1.48 eV in the ab plane and 1.55 along c, with a root mean square of 1.50. On their own k-mesh, these sums have 0.50 states per eV and atom at the Fermi level.", "The resistivity times λ is 41.2 × 10⁻¹⁶ Ω m² in the ab plane and 31.1 along c, with a harmonic mean of 37.2.", "The remaining notes are on the crystal's structure and ground state.", "The ground state's Fermi level lies about 0.2 eV below a gap of about 2.8 eV, with 1 hole between them for every 19 atoms."]}, "run_times": {"this_property": ["r²SCAN single point with band energies, 3 runs (19 atoms, 160 k-points): from 9 s (bands at 60 k-points) to 21 s (bands at 320 k-points) on 16 vCPUs (AMD EPYC), summing to 42 s.", "BoltzTraP2, band interpolation and Boltzmann transport, 2 runs (19 atoms, 5 bands): 2 s (60 irreducible k-points) and 3 s (156 irreducible k-points) on 4 vCPUs (AMD EPYC).", "Together these used 12 vCPU-minutes."]}}